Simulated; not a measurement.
{"formula": "RhPdPt14", "space_group": "Amm2", "property": "relaxed structure and formation energy", "method": {"name": "r²SCAN", "program": "dft", "known_error": "On alloys and other crystals with few anions or none in our tests, it missed measured formation enthalpies by 0.05 eV per atom and volumes by 1.5% on average. Its competing phases and elements may have used any of our builds. Put on one zero, their energies agreed within 0.13 meV per atom in nine of ten, but about one magnetic run in fifty ended in another state."}, "notes": ["A learned potential took the relaxation's first steps, and DFT finished it. No distortion of lower symmetry was looked for, except any that an order of spins or orbitals brings, so the crystal may be unstable against one.", "The values with spin–orbit coupling rest on a further run, with no atom moved and the spins started along c. All the others leave it out.", "The hull is built from a list of measured and predicted phases of these elements, in the same method. Most of those were relaxed by a learned potential and then loosely by DFT, which in a few left the potential's cell as it was.", "In our tests the cohesive energies of 22 transition metals missed by 0.4 eV per atom on average, and a compound carries its elements' errors in proportion.", "The states at the Fermi level are averaged over about 0.1 eV.", "A label such as Pt1 counts that element's sites, in the structure's order.", "The formation energy is relative to fcc Rh, fcc Pd (ferromagnetic in r²SCAN, unlike the real metal; the moments lower that metal by about 10 meV per Pd atom) and fcc Pt.", "Our list of phases has no other structure of this formula, so none was compared.", "The magnetic orders were compared without spin–orbit coupling, which is strong on Rh, and can change which is lowest.", "r²SCAN can give a metal moments that are too large, or that the real one lacks, and can choose the wrong order."], "structure": {"cell": {"a": 9.218, "b": 5.527, "c": 9.585}, "sites": [["Rh", "2a", 0, 0, 0], ["Pd", "2a", 0, 0, 0.4995], ["Pt", "2b", 0.5, 0, 0.1668], ["Pt", "2b", 0.5, 0, 0.6671], ["Pt", "4c", 0.2461, 0, 0.8343], ["Pt", "4c", 0.2494, 0, 0.3337], ["Pt", "4d", 0, 0.2499, 0.2494], ["Pt", "4e", 0.5, 0.2498, 0.917], ["Pt", "8f", 0.2472, 0.2492, 0.0834]], "relaxed_in": "r²SCAN", "before_relaxation": {"source": "a calculated one from the Alexandria database", "space_group": "Amm2", "cell": {"a": 9.285, "b": 5.57, "c": 9.652}, "sites": [["Rh", "2a", 0, 0, 0], ["Pd", "2a", 0, 0, 0.4996], ["Pt", "2b", 0.5, 0, 0.1675], ["Pt", "2b", 0.5, 0, 0.6676], ["Pt", "4c", 0.2471, 0, 0.8344], ["Pt", "4c", 0.2492, 0, 0.3338], ["Pt", "4d", 0, 0.2499, 0.2497], ["Pt", "4e", 0.5, 0.2499, 0.9177], ["Pt", "8f", 0.2478, 0.2493, 0.0835]]}}, "values": {"formation_energy_eV_per_atom": 0.024, "energy_above_hull_meV_per_atom": 41, "cohesive_energy_eV_per_atom": 5.54, "band_gap_eV": 0.0, "states_at_fermi_level_per_eV_per_atom": 1.51, "unenhanced_sommerfeld_coefficient_mJ_per_K2_per_mol_of_atoms": 3.57, "density_g_per_cm3": 20.0, "volume_Å3_per_atom": 15.26, "magnetic_order": "ferromagnetic", "kind_of_order_is_decided_in_this_method": true, "net_moment_μB_per_formula_unit": 6.42, "formation_energy_with_spin_orbit_eV_per_atom": 0.023, "band_gap_with_spin_orbit_eV": 0.0, "states_at_fermi_level_with_spin_orbit_per_eV_per_atom": 1.58, "dimensions_of_bonding": 3, "is_polar": true, "nearest_neighbours_Å": {"Pt–Pt": 2.75, "Rh–Pd": 2.76, "Rh–Pt": 2.76}, "neighbours": {"Rh": "10 Pt (2 at 2.76, 4 at 2.77 and 4 at 2.78 Å) and 2 Pd at 2.76 Å [anticuboctahedron]", "Pd": "2 Rh at 2.76 Å and 10 Pt (4 at 2.77 and 6 at 2.79 Å) [anticuboctahedron]", "Pt1, Pt2 and Pt6": "12 Pt at 2.76 to 2.84 Å [anticuboctahedron]", "Pt3": "11 Pt at 2.76 to 2.84 Å and 1 Rh at 2.77 Å [cuboctahedron]", "Pt4": "11 Pt at 2.76 to 2.81 Å and 1 Pd at 2.79 Å [cuboctahedron]", "Pt5": "2 Rh at 2.76 and 2.77 Å, 8 Pt (2 at 2.76, 4 at 2.78 and 2 at 2.80 Å) and 2 Pd at 2.77 Å [anticuboctahedron]", "Pt7": "10 Pt at 2.75 to 2.83 Å, 1 Rh at 2.78 Å and 1 Pd at 2.79 Å [cuboctahedron]"}, "lowest_mixture_of_other_formulas": [{"formula": "RhPdPt6", "space_group": "P4/mmm", "share_of_atoms": 0.5, "formation_energy_eV_per_atom": -0.033, "structure_is_from": "Alexandria"}, {"formula": "Pt", "share_of_atoms": 0.5}], "energy_above_that_mixture_meV_per_atom": 41}, "run_times": {"relaxation_and_ground_state": ["The learned potential PET-MAD, first guess at the structure, which DFT may not use (16 atoms): 10 s on 4 vCPUs (AMD EPYC).", "r²SCAN single point, 2 runs (16 atoms): 22 s (128 k-points, light settings) and 31 s (48 k-points, spin-polarised) on 4 vCPUs (Intel Xeon).", "r²SCAN single point, 23 runs (spin-polarised): from 21 s (16 atoms, 128 k-points, light settings) to 7.3 min (32 atoms, 480 k-points) on 16 vCPUs (Intel Xeon), summing to 38 min.", "r²SCAN relaxation, 5 runs (spin-polarised): from 59 s (16 atoms, 180 k-points, 5 steps) to 4.7 min (16 atoms, 1,008 k-points, 4 steps) on 16 vCPUs (Intel Xeon), summing to 19 min.", "r²SCAN single point with band energies (16 atoms, 960 k-points, bands at 154 k-points, spin-polarised): 2.9 min on 16 vCPUs (Intel Xeon).", "r²SCAN single point with density of states (16 atoms, 108 k-points, 864-point k-mesh for the density of states, spin-polarised): 2.0 min on 16 vCPUs (Intel Xeon).", "r²SCAN+SOC single point with density of states (16 atoms, 108 k-points, 864-point k-mesh for the density of states): 4.2 min on 16 vCPUs (Intel Xeon).", "Together these used 18 vCPU-hours."]}}